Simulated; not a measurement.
{"formula": "SrCaZr2O6", "space_group": "Cmmm", "property": "effective masses", "method": {"name": "r²SCAN without spin–orbit coupling or phonons, as the bare bands' conductivity masses, averaged over each edge's carriers at 300 K", "program": "The DFT code and BoltzTraP2 26.3.1", "known_error": "In our tests against HSE06 with spin–orbit coupling, r²SCAN's mean masses were 8% off for the electrons of 12 semiconductors and 13% off for the holes of nine, which were mostly too light."}, "notes": ["A carrier's mass is the harmonic mean over directions.", "The distance to the next band is the least at one k-point, among the states within 0.1 eV of the edge.", "Coordinates of k are in the reciprocal axes of the conventional cell.", "The remaining notes are on the crystal's structure and ground state.", "The gap in r²SCAN is typically 20 to 30% too narrow, by our tests."], "values": {"electron_mass_mₑ": 0.58, "electron_masses_by_direction_mₑ": {"along c": 0.39, "along b": 0.69, "along a": 0.85}, "electron_density_of_states_mass_mₑ": 1.0, "effective_density_of_conduction_states_at_300_K_per_cm3": 2.5e+19, "conduction_bottom_at": "Γ", "distance_to_the_next_conduction_band_eV": 0.0, "hole_mass_mₑ": 1.6, "hole_masses_by_direction_mₑ": {"along c": 0.96, "along b": 2.0, "along a": 2.6}, "hole_density_of_states_mass_mₑ": 2.4, "effective_density_of_valence_states_at_300_K_per_cm3": 9.3e+19, "valence_top_at": "zone-boundary point k = (0, 0, 0.5)", "distance_to_the_next_valence_band_eV": 0.0}, "structure": {"cell": {"a": 8.048, "b": 8.118, "c": 4.16}, "sites": [["Sr", "2a", 0, 0, 0], ["Ca", "2b", 0.5, 0, 0], ["Zr", "4f", 0.25, 0.25, 0.5], ["O", "4e", 0.25, 0.25, 0], ["O", "4h", 0.3187, 0, 0.5], ["O", "4j", 0, 0.1853, 0.5]], "relaxed_in": "r²SCAN", "starting_structure": "a calculated one from the Alexandria database"}, "ground_state": {"method": "r²SCAN", "program": "dft", "energy_above_hull_meV_per_atom": 56, "magnetic_order": "none"}, "run_times": {"this_property": ["r²SCAN single point with band energies (10 atoms, 64 k-points, bands at 72 k-points): 11 s on 4 vCPUs (AMD EPYC).", "r²SCAN single point with band energies, 5 runs (10 atoms, 64 k-points): from 6 s (bands at 180 k-points) to 10 s (bands at 320 k-points) on 16 vCPUs (AMD EPYC), summing to 39 s.", "BoltzTraP2, band interpolation and Boltzmann transport (10 atoms, 7 bands, 752 irreducible k-points): 49 s on 4 vCPUs (AMD EPYC).", "Together these used 14 vCPU-minutes."]}}